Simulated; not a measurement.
{"formula": "CsCdPuS3", "space_group": "Cmcm", "property": "refractive index and optical absorption", "method": {"name": "r²SCAN+rVV10 by independent particles, moved to HSE06's gap, without excitons, local fields, phonons or spin–orbit coupling", "program": "dft", "known_error": "We have no test on magnets, and in our tests on 54 other crystals with direct gaps over 1.2 eV, it missed the refractive index measured below the gap by 3% on average."}, "notes": ["Spin–orbit coupling, which is left out, splits a partly filled f shell, and may change the gap and this spectrum markedly.", "The onsets share the error of HSE06's gap. We have no test on such magnets, and in our tests on four magnetic dioxides of actinides HSE06 missed the measured gap by 0.3 eV on average.", "Coordinates of k are in the reciprocal axes of the conventional cell.", "The remaining notes are on the crystal's structure and ground state.", "A partly filled 5f shell has several states in r²SCAN, and a calculation can end in one that is up to 0.1 eV per atom above the lowest, with another gap and another ranking of the magnetic orders.", "r²SCAN puts the filled 5f levels of plutonium too high and the empty ones too low, so the real gap may be much wider than r²SCAN's.", "r²SCAN+rVV10 can choose the wrong magnetic order, or give one to a crystal that really has none."], "caution": "Some of these results are doubtful; see the notes after them.", "values": {"refractive_index_at_long_wavelengths": 2.11, "electronic_permittivity": 4.43, "refractive_index_at_589_nm": 2.19, "refractive_index_at_589_nm_by_polarisation": {"along a": 2.26, "along b": 2.07, "along c": 2.22}, "birefringence_at_long_wavelengths": 0.15, "birefringence_at_589_nm": 0.198, "abbe_number": null, "onset_of_direct_absorption_at_1_per_μm_eV": 2.92, "onset_above_band_gap_eV": 0.57, "onset_of_direct_absorption_at_10_per_μm_eV": 3.34, "direct_absorption_at_589_nm_per_μm": 0, "efficiency_of_an_ideal_solar_cell_0.5_μm_thick_by_direct_absorption_percent": 4.8}, "structure": {"cell": {"a": 4.204, "b": 15.216, "c": 10.927}, "sites": [["Cs", "4c", 0, 0.2607, 0.25], ["Cd", "4c", 0, 0.5428, 0.25], ["Pu", "4a", 0, 0, 0], ["S", "4c", 0, 0.9438, 0.25], ["S", "8f", 0, 0.3813, 0.5489]], "relaxed_in": "r²SCAN+rVV10", "starting_structure": "a calculated one from the Alexandria database"}, "ground_state": {"method": "r²SCAN+rVV10", "program": "dft", "energy_above_hull_meV_per_atom": 1, "magnetic_order": "ferromagnetic", "kind_of_order_is_decided_in_this_method": false}, "notes_on_the_results": {"notes": ["Every transition is moved up by 2.03 eV, which makes the least direct gap 2.68 eV, as in HSE06. The band gap in HSE06 is 2.35 eV, and without phonons nothing is absorbed between the two.", "The transition across r²SCAN+rVV10's least direct gap, at the zone-boundary point k = (0.5, 0.5, 0), is forbidden or nearly so: its Kane energy 2|p|²/m is under 0.01 eV. The first transition at that point whose mean Kane energy is 1 eV or more lies 2.65 eV higher.", "Some polarisation reaches 1 per μm at 2.76 eV, and at 3.25 eV all of them do, a spread of 0.50 eV. By axis, it is first reached at 3.14 eV along a, 3.25 eV along b and 2.76 eV along c. In between, the strongest absorption falls back to 1.1 per μm, at 2.86 eV.", "Up to 10 eV, the mean ε₂, smoothed by 0.1 eV, has peaks of 1.5 at 3.4 eV and 7.3 at 7.4 eV.", "The mean index rises by 0.0748 from 656 to 486 nm, for an Abbe number of 15.8, which doesn't count, since the crystal absorbs at or near those wavelengths.", "Sunlight (AM1.5G) offers 8.2 mA/cm² above the band gap of 2.35 eV, of which a film 500 nm thick on a mirror, with no reflection at its front, absorbs 2.6 by direct transitions. With only the radiative loss of a perfect absorber with that gap, a film's efficiency would be 4.8%. With so indirect a gap a real film also absorbs with a phonon's help, as silicon does, and could be far more efficient. That is as uncertain as the absorption near the edge.", "The shift exceeds the gap that it corrects, so the strength of the absorption near the edge is uncertain. Where that absorption is strong, the index is uncertain too, even at long wavelengths. In a magnet one shift for all transitions is crude, and those within an ion's own shell, which colour many such crystals, are missing. With Pu, spin–orbit coupling could lower the edge by anything from almost nothing to about 1.2 eV, and no value from this spectrum is corrected for that. If p, d or f levels of Pu form a band edge, spin–orbit coupling mixes them, which can brighten a weak or forbidden transition, though not one that parity forbids, and can shrink the spread between polarisations. r²SCAN+rVV10 misplaces the f levels of Pu, so the transitions from or to them are unreliable.", "The remaining notes are on the crystal's structure and ground state.", "The ground state's moments on plutonium are the spins alone, without the orbital moments that spin–orbit coupling brings. The real moments on plutonium, and their order, may be quite different, or they may vanish.", "The magnetic order is undecided, since the lowest states are too close to rank with confidence."]}, "run_times": {"this_property": ["HSE06 single point with band energies, with its SCF unconverged, 2 runs (12 atoms, 24 k-points, bands at 4 k-points, spin-polarised): 1.9 to 2.0 min each on 16 vCPUs (Intel Xeon).", "PBEsol+U single point, 2 runs (12 atoms, 10 k-points, spin-polarised): 24 to 50 s each on 4 vCPUs (Intel Xeon).", "PBEsol+U search for the lowest filling of the orbitals (12 atoms, 10 k-points, spin-polarised, light settings): 1.9 min on 4 vCPUs (Intel Xeon).", "HSE06 single point with band energies (12 atoms, 24 k-points, bands at 4 k-points, spin-polarised): 8.4 min on 16 vCPUs (Intel Xeon).", "r²SCAN+rVV10 single point with independent-particle optics, 2 runs (12 atoms, 120 k-points, spin-polarised): 70 s (1 k-point for the optics, 44 empty bands) and 14 min (86 empty bands, k·p interpolation between the k-points) on 16 vCPUs (Intel Xeon).", "Together these used 7.6 vCPU-hours."]}}